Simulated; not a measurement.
{"formula": "Sr3Pd4Bi4", "space_group": "Immm", "property": "optical response and colour of a metal", "method": {"name": "r²SCAN+rVV10", "program": "dft", "known_error": "In our tests on 21 metals, its reflectance near 633 nm missed the measured one by 4 percentage points in the median, but by 19 to 28 in copper, TiN and AuAl₂, and in an earlier test by 38 in VN."}, "notes": ["The spectrum is that of independent particles, without local fields or spin–orbit coupling. The free electrons' damping isn't calculated, but taken as 0.1 eV. The transitions between bands are smeared by 0.1 eV, and their lifetimes, which would smooth peaks and dips, are left out.", "A reflectance is a flat surface's at normal incidence, and the colour is that of its mirror reflection in daylight. They and ε are means over polarisations. The film is free-standing and has that mean ε, and the sunlight is AM1.5G. The sphere is far smaller than the wavelength, and a value for a range is a mean over photon energy.", "The lowest plasmon is taken as the first energy at which ε₁ rises through zero with an ε₂ under 2, or under 5 if that zero is sharp. The strongest peak of energy loss can lie far higher. Over 8 eV ε₁ often grazes zero, so the plasmon can be many eV wide, and another zero could have counted. Its energy hasn't been tested against measurement."], "values": {"unscreened_plasma_energy_of_free_electrons_eV": 3.41, "least_unscreened_plasma_energy_over_polarisations_eV": 2.69, "polarisation_of_plasmon_and_onset": "along b", "lowest_plasmon_eV": 11.12, "interband_onset_eV": null, "reflectance_percent": {"450 nm": 35, "550 nm": 42, "633 nm": 49, "650 nm": 50}, "permittivity_at_633_nm": {"ε1": -2.1, "ε2": 9.2}, "interband_ε2": {"0.5 eV": 43, "0.75 eV": 28, "1 eV": 19, "1.25 eV": 13, "1.5 eV": 13, "2 eV": 8.4, "3 eV": 9.8, "5 eV": 6.0}, "plasmonic_quality_−ε1/ε2_at_633_nm": 0.23, "colour_CIELAB": {"L*": 71, "a*": 3, "b*": 8, "C*": 8}, "sunlight_absorbed_by_an_opaque_piece_percent": 51, "daylight_through_a_10_nm_film_percent": 50, "width_of_hyperbolic_range_eV": 0.14, "absorption_of_a_small_sphere_in_water_um2_per_um3": {"400 to 700 nm": 21, "700 to 1350 nm": 9.6}, "mean_interband_ε2_from_800_to_2500_nm": 21}, "structure": {"cell": {"a": 4.606, "b": 4.783, "c": 27.028}, "sites": [["Sr", "2a", 0, 0, 0], ["Sr", "4j", 0.5, 0, 0.3471], ["Pd", "4i", 0, 0, 0.2514], ["Pd", "4j", 0.5, 0, 0.0981], ["Bi", "4i", 0, 0, 0.4438], ["Bi", "4j", 0.5, 0, 0.1972]], "relaxed_in": "r²SCAN+rVV10", "starting_structure": "a calculated one from the Alexandria database"}, "ground_state": {"method": "r²SCAN+rVV10", "program": "dft", "energy_above_hull_meV_per_atom": 41, "magnetic_order": "none"}, "notes_on_the_results": {"notes": ["The free electrons' plasma energy is 3.41 eV (3.5 along a, 3.9 along b and 2.7 along c). The plasmon is given for light polarised along b, where the crystal conducts best. That polarisation's ε₁ first rises through zero at 1.19 eV, but with an ε₂ of 9.2 that is too damped to count as a plasmon. The lowest zero that is sharp, or has little loss, is the plasmon at 11.12 eV. By axis, the lowest plasmons are: none under 8 eV (a zero at 1.26 eV is too damped) along a, none under 8 eV (a zero at 1.19 eV is too damped) along b and 2.63 eV (a zero at 0.42 eV is too damped) along c.", "Up to 8 eV, the mean ε₂ of the transitions between bands has a local peak of 10 at 2.9 eV. For light polarised along b, the ε₂ of the transitions between bands is already over 1 at 0.3 eV, the lowest energy that is looked at, so no onset is given. A clear window, in which it stays under 1 just above the plasmon, is looked for only where the plasmon lies under 5 eV.", "At 633 nm, by axis, ε is 4.3 + 5.4i along a, 0.46 + 14i along b and −11 + 8.0i along c. Depending on the polarisation, it reflects 25% along a, 47% along b and 73% along c, a contrast of 48 points.", "Between 0.5 and 5 eV, a small sphere of it in water absorbs with its most prominent peak at 2.48 eV, where its cross-section for each volume is 29 μm² per μm³ and ε is −2.7 + 4.1i for the polarisation that absorbs most. By 5 eV that cross-section has risen further, to 67. The sphere's plasmon needs ε₁ near −3.5 and a small ε₂.", "From 2.03 eV to 2.17 eV the crystal is hyperbolic: ε₁ is negative for one polarisation and positive for another, and in both larger in size than ε₂. The loss matters least at 2.09 eV, where ε is 5.4 + 4.5i along a, 0.25 + 12i along b and −7.7 + 6.3i along c. Its lower end is set by the positive ε₁, and just beyond it ε is 4.8 + 4.9i along a. Its upper end is set by the negative ε₁, and just beyond it ε is −6.0 + 6.1i along c."]}, "run_times": {"this_property": ["r²SCAN+rVV10 single point with independent-particle optics (11 atoms, 200 k-points, 200 bands, k·p interpolation between the k-points): 5.5 min on 4 vCPUs (Intel Xeon)."]}}